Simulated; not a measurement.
{"formula": "CuAsO4", "space_group": "C2/m", "property": "point defect", "of": {"defect": "F on O's site", "site": ["O", "4i", 0.1514, 0, 0.586]}, "method": {"name": "HSE06 supercell at one k-point, with the atoms held where r²SCAN+rVV10 left them after a search in PBEsol, and corrected for its size", "program": "VASP 6.6.1, with our DFT code for the band gap and the permittivities, and pydefect 0.10.1 for the correction"}, "notes": ["Only the nearest neighbours are listed, so longer bonds may be left out.", "The remaining notes are on the crystal's structure and ground state.", "In our tests on oxides and fluorides of Cu or Ag that is beyond divalent, the gap in r²SCAN+rVV10 was typically 45 to 65% narrower than HSE06's, which may itself be too wide."], "caution": "Some of these results are doubtful; see the notes after them.", "structure": {"cell": {"a": 9.242, "b": 2.711, "c": 5.917, "beta": 122.2}, "sites": [["Cu", "2a", 0, 0, 0], ["As", "2d", 0, 0.5, 0.5], ["O", "4i", 0.1514, 0, 0.586], ["O", "4i", 0.4394, 0, 0.1384]], "relaxed_in": "r²SCAN+rVV10", "starting_structure": "a calculated one from the Alexandria database"}, "values": {"host_band_gap_eV": 2.15, "stable_charges": [1, 0], "further_charges_may_be_stable": true, "transition_levels": [{"charges": "+1/0", "above_valence_band_eV": 1.12, "below_conduction_band_eV": 1.03}]}, "ground_state": {"method": "r²SCAN+rVV10", "program": "our DFT code", "energy_above_hull_meV_per_atom": 95, "magnetic_order": "none"}, "notes_on_the_results": {"notes": ["Charges from +1 to −1 were calculated, in a supercell of 72 atoms whose images lie 9.6 Å apart. There, at one mean-value k-point, away from Γ, VASP relaxed ten defect structures with PBEsol, and then, with r²SCAN+rVV10, the best at each charge that the defect held. A relaxation stops, often at its first step in the second functional, once it is predicted to gain under 4 meV more in the first or 8 meV in the second, and that gain is counted. One that runs out of steps may have up to 50 meV left. The size correction (after Kumagai and Oba) uses a static permittivity of 4.5 to 18.0 by axis. Of two sites it is on the one that is lowest at a charge of +1, by 0.62 eV in PBEsol. Its other charges were started only there, and on another site its levels may differ.", "VASP then ran HSE06 on three of the defect's structures and on the perfect cell, with the atoms held. Those are the states that were stable in r²SCAN or might become so, and the hybrid hasn't tested any other charge. The valence-band top is the perfect cell's highest level, moved by r²SCAN's step from its k-point to the true top, and the gap of 2.1 eV is HSE06's by our DFT code.", "As the Fermi level rises through the gap, the defect's charge goes from +1 to 0. (+1/0) lies 1.12 eV above the valence-band top and 1.03 eV below the conduction-band bottom. No negative state was found to be stable in the gap (but no starting structure put a second electron into the first one's distortion).", "Counting from the valence-band top, the study from r²SCAN+rVV10's energies, in the same gap, has (+1/0) at 1.52 eV. That study's energy at a charge of 0 isn't plain r²SCAN's, whose self-interaction tends to spread a carrier. The trapped electron's energy is taken from its orbital, as calculated in the same structure without that carrier. Not all of that study's levels are settled.", "At a charge of +1, it has 2 As at 1.96 to 2.00 Å, where O had 2 As at 1.82 Å. At a charge of 0, with one unpaired electron and 63% of the atoms' spin on one Cu, it has 2 As at 1.99 Å, where O had 2 As at 1.82 Å.", "At a charge of 0, HSE06 leaves a force of 1.1 eV/Å, net of any in the perfect cell, on an atom, so that state might gain up to some tenths of an eV by relaxing. With self-interaction taken out, the study in r²SCAN traps an electron 0.62 eV from the conduction-band bottom, at a charge of 0. Methods can differ by half an eV or more on such a carrier, even on one structure.", "At a charge of −1 the extra electrons spread widely from each of the search's usual starting structures that settled in PBEsol, whose conduction band lies too low. A DX centre isn't ruled out.", "The remaining notes are on the crystal's structure and ground state.", "Another structure of this formula, one built by analogy with a form of AuAsO₄, in space group C2/c, lies 16 meV per atom below the crystal."], "on_the_method": {"known_error": "Twenty donors' levels were 0.13 eV from measured ones on average, but the eight deeper than 0.1 eV were 0.3 off and the worst 1.2."}}, "run_times": {"this_property": ["Our DFT code, r²SCAN single point, 2 runs (6 atoms): 6 s (144 k-points) and 8 s (675 k-points) on 4 vCPUs (AMD EPYC).", "Our DFT code, r²SCAN single point with band energies, 3 runs (6 atoms, 400 k-points): from 7 s (bands at 33 k-points) to 16 s (bands at 498 k-points) on 4 vCPUs (AMD EPYC), summing to 31 s.", "Our DFT code, HSE06 single point with band energies (6 atoms, 240 k-points, bands at 5 k-points): 69 s on 16 vCPUs (AMD EPYC).", "Our DFT code, r²SCAN single point with band energies (6 atoms, 288 k-points, bands at 4 k-points): 8 s on 4 vCPUs (AMD EPYC).", "Our DFT code, r²SCAN DFPT Γ-point phonons, permittivity and Born charges with their ground state (6 atoms, 400 k-points, further k-points of its own for the field's response): 18 s on 16 vCPUs (AMD EPYC).", "pydefect, finite-size charge corrections, 17 runs: 2 to 4 s each on 4 vCPUs (AMD EPYC), summing to 53 s.", "Its runs, timed or not, include those on the perfect crystal, and the semilocal search for the defect's structures."]}}